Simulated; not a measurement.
{"formula": "Tl2NiCo3F12", "space_group": "C2/m", "property": "band gap", "method": {"name": "HSE06, without phonons or spin–orbit coupling, but for the values that name the coupling", "program": "dft", "known_error": "In our tests on 44 magnetic insulators of 3d metals, HSE06 missed the measured gap, mostly an edge of absorption, by 0.7 eV on average, and was usually too wide."}, "notes": ["The least direct gap is taken within one spin.", "That is with the moments along c, and is only an estimate, since a magnet's band edges may be other states in the two methods.", "Coordinates of k are in the reciprocal axes of the conventional cell.", "The remaining notes are on the crystal's structure and ground state.", "r²SCAN+U can choose the wrong magnetic order, or give one to a crystal that really has none.", "With a U, an order of the d orbitals can distort a crystal far more than it really does."], "structure": {"cell": {"a": 12.569, "b": 7.296, "c": 7.238, "beta": 125.04}, "sites": [["Tl", "4i", 0.3395, 0, 0.6454], ["Ni", "2a", 0, 0, 0], ["Co", "2c", 0, 0, 0.5], ["Co", "4e", 0.25, 0.25, 0], ["F", "4i", 0.0776, 0, 0.3277], ["F", "4i", 0.3193, 0, 0.0644], ["F", "8j", 0.1256, 0.1987, 0.0655], ["F", "8j", 0.1357, 0.194, 0.6924]], "relaxed_in": "r²SCAN+U (U = 2.4 eV on Ni and 2.3 eV on Co)", "starting_structure": "a calculated one from the Alexandria database"}, "values": {"band_gap_eV": 1.64, "gap_type": "between opposite spins", "valence_top_at": "zone-boundary point k = (1, 0, −0.5)", "conduction_bottom_at": "zone-boundary point k = (1, 0, 0)", "least_direct_gap_eV": 2.38, "least_direct_gap_at": "zone-boundary point k = (1, 0, 0)", "band_gap_with_spin_orbit_eV": 1.64, "sizes_of_the_largest_moments_within_atomic_spheres_μB": {"Co": 3.19, "Ni": 1.74, "F": 0.14}}, "ground_state": {"method": "r²SCAN+U", "program": "dft", "energy_above_hull_meV_per_atom": 55, "band_gap_eV": 0.77, "band_gap_with_spin_orbit_eV": 0.77, "magnetic_order": "ferrimagnetic"}, "notes_on_the_results": {"notes": ["The valence top is in the majority spin, and the conduction bottom in the other.", "Spin–orbit coupling doesn't change the gap in r²SCAN+U on this structure, and so is taken not to change HSE06's.", "The remaining notes are on the crystal's structure and ground state.", "The crystal's relaxation began in space group R-3m with 18 atoms in the primitive cell, and didn't keep that symmetry."]}, "run_times": {"this_property": ["HSE06 single point with band energies (18 atoms, 3×3×3 k-mesh, bands at 5 k-points, spin-polarised): 2.0 min on 16 vCPUs (Intel Xeon)."]}}